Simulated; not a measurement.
{"formula": "Ca4Al6O13", "space_group": "I-43m", "property": "lattice thermal conductivity", "of": {"temperature_K": 300}, "method": {"name": "the phonons' Boltzmann equation with three-phonon, four-phonon and isotope scattering, and wave-like tunnelling between branches, on forces from r²SCAN", "program": "The DFT code, phono3py 4.13 and FourPhonon 1.3, with our own scripts for the force constants and the isotopes' scattering", "known_error": "In our test of r²SCAN near 300 K on 44 crystals that are bonded in three dimensions, it lay typically 13% above single crystals' measured values and 50% above polycrystals', and one in ten was off by a factor of 2. Our tests used an earlier version of our scripts."}, "notes": ["The crystal is taken as perfectly ordered, and any mixing of its elements on one kind of site, as in a solid solution, would usually lower the conductivity, and greatly if their masses differ widely.", "The conductivity is a mean over directions, for the perfect lattice as it is at 0 K, whether or not that survives to this temperature.", "The force constants were fitted to the forces in 48 randomly displaced supercells, with Born charges found by perturbation theory with r²SCAN.", "The strongest bonds set the cubic forces' share, which says little of a loosely held atom.", "The carriers' medians are weighted by the heat that each mode carries, and that of the free path needn't be the product of the other two. These medians follow whichever modes still carry the heat, so more scattering can raise them.", "Branches are counted from the lowest at each wavevector.", "The phonons' mesh has 343 wavevectors, and a listed mode's share of the heat is that of all its equivalent wavevectors together. The modes nearest Γ also stand for the longer waves that the mesh misses, so their shares, and those of the lowest frequencies, depend on the mesh.", "Tunnelling between branches is in the conductivity, and is left out of the shares of the heat and of the medians. Tunnelling isn't calculated again for any figure in grains, with one isotope or without four-phonon scattering.", "The grains' walls are taken to scatter every phonon.", "Wavevectors q are in the reciprocal axes of the conventional cell.", "The remaining notes are on the crystal's structure and ground state.", "The gap in r²SCAN is typically 20 to 30% too narrow, by our tests."], "caution": "The crystal's structure or ground state is in some doubt; see the notes after the results.", "values": {"conductivity_W_per_m_K": 6.8, "isotopically_pure_conductivity_W_per_m_K": 6.8, "conductivity_in_100_nm_grains_W_per_m_K": 4.0, "lattice_thermal_diffusivity_mm2_per_s": 3.5, "isochoric_heat_capacity_MJ_per_m3_K": 1.95, "heat_carriers": {"median_free_path_nm": null, "median_speed_km_per_s": 3.3, "median_lifetime_ps": null, "percent_of_heat_capacity_that_carries_half_the_heat": null}, "frequency_below_which_heat_is_carried_cm-1": {"50%": 55, "90%": 229}, "percent_of_heat_by_frequency_cm-1": {"0 to 50": 42, "50 to 100": 35, "100 to 150": 5, "150 to 200": 7, "200 to 250": 3, "250 to 300": 2, "300 to 350": 2, "over 350": 5}, "percent_of_heat_by_branch": {"1": 32, "2": 25, "3": 11, "4": 4, "5": 1, "6": 7, "7 to 69": 21}, "modes_that_carry_the_most_heat": [{"branch": 1, "at": "q = (1/7, 1/7, 0)", "equivalent_wavevectors": 12, "frequency_cm-1": 26, "speed_km_per_s": 3.4, "lifetime_ps": null, "percent_of_heat": null}, {"branch": 2, "at": "q = (1/7, 1/7, 0)", "equivalent_wavevectors": 12, "frequency_cm-1": 30, "speed_km_per_s": 3.9, "lifetime_ps": null, "percent_of_heat": null}, {"branch": 3, "at": "q = (1/7, 1/7, 0)", "equivalent_wavevectors": 12, "frequency_cm-1": 57, "speed_km_per_s": 7.1, "lifetime_ps": null, "percent_of_heat": null}, {"branch": 1, "at": "q = (2/7, 1/7, 1/7)", "equivalent_wavevectors": 24, "frequency_cm-1": 47, "speed_km_per_s": 3.4, "lifetime_ps": null, "percent_of_heat": null}, {"branch": 6, "at": "q = (2/7, 1/7, 1/7)", "equivalent_wavevectors": 24, "frequency_cm-1": 97, "speed_km_per_s": 6.1, "lifetime_ps": null, "percent_of_heat": null}, {"branch": 2, "at": "q = (2/7, 1/7, 1/7)", "equivalent_wavevectors": 24, "frequency_cm-1": 47, "speed_km_per_s": 3.3, "lifetime_ps": null, "percent_of_heat": null}, {"branch": 4, "at": "q = (2/7, 0, 0)", "equivalent_wavevectors": 6, "frequency_cm-1": 77, "speed_km_per_s": 6.5, "lifetime_ps": null, "percent_of_heat": null}, {"branch": 1, "at": "q = (2/7, 2/7, 0)", "equivalent_wavevectors": 12, "frequency_cm-1": 51, "speed_km_per_s": 3.1, "lifetime_ps": null, "percent_of_heat": null}], "heat_capacity_weighted_anharmonic_linewidth_percent_of_frequency": 1.4, "cubic_forces_at_classical_thermal_displacements_percent_of_harmonic": 14, "four_phonon_percent_of_heat_carrying_phonons_scattering": 6, "tunnelling_percent_of_conductivity": 7}, "structure": {"cell": {"a": 8.795}, "sites": [["Ca", "8c", 0.1538, 0.1538, 0.1538], ["Al", "12d", 0.25, 0.5, 0], ["O", "2a", 0, 0, 0], ["O", "24g", 0.1397, 0.1397, 0.4101]], "relaxed_in": "r²SCAN", "starting_structure": "a calculated one from the Materials Project"}, "ground_state": {"method": "r²SCAN", "program": "dft", "energy_above_hull_meV_per_atom": 38, "magnetic_order": "none"}, "notes_on_the_results": {"notes": ["The isotopes' scattering is by Tamura's formula, with each atom's density of modes from our own sum over 14,492 wavevectors, in place of phono3py's widths. The Boltzmann equation's time includes two further solutions that were made as checks.", "The conductivity may not be converged, since in the relaxation-time approximation it changes by 15% between a coarser mesh of phonons and this one.", "In a piezoelectric crystal single modes' lifetimes are sensitive to the dynamical quadrupoles, which are left out. So the listed modes have no lifetimes or shares of the heat, and only the speed is given for the carriers.", "The conductivity would be 7% higher without four-phonon scattering, and unchanged in the relaxation-time approximation.", "Our own correction for the longest sound waves, which phono3py's mesh samples poorly, gives 18% of the conductivity.", "A separate calculation of its harmonic spectrum, by frozen waves, found no imaginary mode at its own wavevectors.", "The remaining notes are on the crystal's structure and ground state.", "Learned potentials relaxed some other structures of this formula and put them higher, and DFT didn't calculate them, so one may still be lower."]}, "run_times": {"this_property": ["Drawing of randomly displaced supercells: 1 s on 4 vCPUs (AMD EPYC).", "r²SCAN single point, 46 runs: from 4 s (69 atoms, 4 k-points) to 29 s (115 atoms, 2×2×2 k-mesh) on 16 vCPUs, summing to 7.3 min.", "r²SCAN single point, 6 runs: from 12 s (69 atoms, 2 k-points) to 18 s (115 atoms, 1 k-point) on 4 vCPUs (AMD EPYC), summing to 91 s.", "r²SCAN DFPT permittivity and Born charges with their ground state (23 atoms, 3×3×3 k-mesh, 3×3×3 k-mesh for the density and further k-points of its own for the field's response): 14 s on 16 vCPUs (AMD EPYC).", "phono3py and FourPhonon, phonon Boltzmann transport with three-phonon scattering and randomly sampled four-phonon processes, after a fit of force constants to given forces (23 atoms, 343 three-phonon q-points): 2.6 min on 16 vCPUs (AMD EPYC).", "Together these used 2.8 vCPU-hours."]}}